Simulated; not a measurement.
{"material": "amorphous Si₃N₄", "defect": "Zr in place of Si", "method": "These results are calculated by density functional theory, in the hybrid HSE06 unless a key names another functional. The film is modelled by 6 periodic cells, with no surface, which were chosen from 32 for a low energy, a wide gap and few dangling bonds. First learned NEP potentials quenched them from the melt at about 20 K/ps and a chosen density, with springs against gas molecules, and the learned PET-MAD-S 1.6 annealed those. r²SCAN then aged each by keeping whichever of over 100 local disturbances lowered it, and r²SCAN+rVV10 relaxed it to zero stress. Plain r²SCAN then relaxed its atoms once more. Each site is a random Si atom of a cell. The film only relaxes about the defect, and isn't melted or annealed with it, so an impurity that was there during growth may be bonded otherwise. Our plane-wave PAW DFT code relaxed each charge at fixed volume and spin, first in r²SCAN (500 eV) from distorted starts and from the neighbouring charges' structures, and then in HSE06 (450 eV) from the best of those, at Γ. Spin–orbit coupling and zero-point motion are left out. Charged cells have Kumagai and Oba's correction, and vertical levels that of Gake et al., both in our own code, with the film's dielectric constants from perturbation theory in r²SCAN, at Γ in one to three of its cells.", "known_error": "In our tests, mostly on vacancies, H and main-group guests in oxides and nitrides, a site's thermodynamic level in HSE06 moved by 0.05 eV in VASP at the same structures (root mean square), by 0.2 in a cell four times as large, and by 0.2 with 60% more starts, which moved a mean of six sites by 0.1. Most hardly moved, and a few by 1 eV or more. Those starts moved HSE06's vertical levels by 0.4 eV, and formation energies in both HSE06 and r²SCAN by 0.2, apart from two sites in Si₃N₄. Where we compared them, HSE06's gaps of such cells lay from about 1.5 eV under measured ones (SiO₂ and AlN) to about 1 over (Nb₂O₅), so whether a level near an edge is in a real film's gap isn't settled.", "check_against_measurements": "We found no measured level of an identified defect in an amorphous nitride. In HSE06, eleven vertical levels in amorphous oxides were 0.9 eV from measured absorption, photoemission and detrapping energies (root mean square), which misses our bar of 0.6, though an absorption also has the attraction that these leave out. The error in a change was 1.2 eV, against 2.1 for predicting none. HSE06's thermodynamic levels in two silicate glasses failed against redox potentials in melts: under 80% of pairs were in order, and changes were worse than predicting none. A melt compensates each charge and these cells don't, and the errors follow the defect's charge, by about 1 eV for each unit.", "definitions": "A level is the Fermi level at which two relaxed charges are equal in energy, whatever barrier lies between them. A vertical level keeps the atoms of its first charge, and has no attraction between electron and hole. Each method's edges are its own highest filled and lowest empty levels of the same cell with nothing added. They can be tail states, and they and the film's own traps can lie on the miscoordinated atoms that a fast quench leaves. U is the level at which a charge gains an electron less that at which it loses one. It is given only at sites where every carrier is on or beside the defect, and the spin on the Zr changes in both steps with no bond between anions made or broken, so its mean needn't be the difference of the mean levels. A carrier counts as spread if under about half of it lies in a sphere of 15 atoms' volume. So small a cell can't hold a shallow, hydrogen-like state. A state with no unpaired electron is spin-restricted. Each method has its own state of each charge, which is the lowest that it found, except that one with a spread carrier has to be 0.7 eV lower to count, and one with a carrier trapped elsewhere 0.5 eV. Charges that weren't tried can be lower, as the film itself can trap further carriers. A bond is any contact within 0.45 Å of the covalent radii's sum that no third atom bridges at over 80°. Formation energies have the Fermi level at the method's own valence edge, and exchange atoms with ω-Zr and Si. They leave out what the glass itself gained, where undoing the defect shows a gain. If the Zr held all the change, its formal valence would be the charge plus 4. An atom's spin or share is that in its Voronoi cell.", "charges_tried": ["+1", "0", "−1"], "site": "1 of 6", "place_angstrom": [4.08, 7.78, 5.33], "bonds_of_the_Si_that_was_there_in_r2scan": "N at 1.71, N at 1.73, N at 1.75, N at 1.75 Å", "the_host_cells_atoms_by_number_of_bonds_in_r2scan": {"N": {"2": 2, "3": 59, "4": 3}, "Si": {"4": 47, "5": 1}}, "structure_before_relaxing_made_from_the_r2scan_host": {"lattice_angstrom": [[10.575, -0.064, 0.261], [-0.064, 10.598, 0.263], [0.263, 0.264, 11.013]], "positions_angstrom": {"N1": [5.86, 10.84, 11.1], "N2": [1.04, 10.21, 10.11], "N3": [1.37, 6.85, 0.72], "N4": [6.43, 2.37, 1.78], "N5": [6.8, 9.66, 8.43], "N6": [8.39, 6.2, 10.45], "N7": [9.11, 1.7, 3.11], "N8": [3.41, 5.21, 10.64], "N9": [2.42, 2.71, 6.55], "N10": [6.67, 8.37, 11.04], "N11": [2.14, 8.82, 8.37], "N12": [4.31, 4.57, 7.54], "N13": [10.57, 7.93, 3.21], "N14": [2.46, 6.14, 8.75], "N15": [5.8, 4.85, 0.33], "N16": [7.61, 4.13, 3.67], "N17": [10.26, 10.36, 1.89], "N18": [6.0, 1.8, 7.98], "N19": [4.03, 0.7, 6.29], "N20": [7.78, 2.88, 6.27], "N21": [1.61, 2.52, 3.01], "N22": [7.38, 2.46, 10.07], "N23": [0.66, 5.0, 5.82], "N24": [8.38, 9.47, 3.97], "N25": [6.26, 0.21, 5.34], "N26": [8.85, 6.24, 7.53], "N27": [10.48, 2.3, 5.57], "N28": [8.78, 1.52, 8.12], "N29": [8.35, 6.68, 4.36], "N30": [3.2, 0.76, 8.81], "N31": [2.04, 1.33, 0.42], "N32": [7.31, 10.53, 1.84], "N33": [10.16, 8.44, 5.83], "N34": [1.06, 0.19, 6.83], "N35": [1.49, 5.61, 3.24], "N36": [4.04, 6.52, 1.69], "N37": [0.43, 5.0, 10.42], "N38": [5.37, 7.15, 4.33], "N39": [10.44, 2.09, 10.45], "N40": [3.53, 3.65, 1.97], "N41": [6.86, 6.54, 2.11], "N42": [10.54, 3.8, 8.13], "N43": [7.3, 8.27, 6.18], "N44": [0.49, 6.99, 7.58], "N45": [6.46, 5.39, 5.93], "N46": [9.54, 5.72, 2.01], "N47": [3.12, 4.54, 4.73], "N48": [3.68, 8.89, 10.78], "N49": [2.29, 3.32, 9.22], "N50": [8.63, 10.54, 10.34], "N51": [7.07, 4.43, 8.45], "N52": [9.64, 9.11, 8.41], "N53": [4.94, 8.86, 2.1], "N54": [4.69, 2.59, 10.42], "N55": [8.99, 0.14, 5.95], "N56": [4.15, 0.78, 2.23], "N57": [5.3, 2.98, 5.49], "N58": [2.66, 7.0, 5.89], "N59": [3.76, 9.32, 4.57], "N60": [6.28, 6.78, 8.38], "N61": [2.3, 9.06, 2.24], "N62": [4.75, 8.52, 6.75], "N63": [8.3, 3.71, 0.99], "N64": [0.56, 10.64, 4.13], "Si65": [5.8, 1.62, 9.67], "Si66": [0.72, 9.53, 2.73], "Si67": [7.63, 9.87, 5.49], "Si68": [2.42, 4.09, 3.21], "Si69": [3.72, 9.75, 2.94], "Si70": [4.95, 8.96, 0.35], "Si71": [2.12, 7.3, 7.59], "Si72": [2.7, 9.78, 9.67], "Si73": [0.77, 0.85, 11.01], "Si74": [4.17, 4.9, 0.93], "Si75": [7.39, 2.81, 8.03], "Si76": [10.58, 10.13, 5.98], "Si77": [6.89, 6.89, 5.23], "Si78": [8.92, 1.62, 9.87], "Si79": [9.34, 8.07, 4.35], "Si80": [0.84, 3.38, 6.35], "Si81": [9.26, 5.02, 0.46], "Si82": [5.87, 5.29, 7.54], "Si83": [10.4, 5.42, 7.49], "Si84": [5.35, 7.23, 2.63], "Si85": [7.79, 5.95, 8.82], "Si86": [7.97, 2.89, 2.5], "Si87": [0.63, 3.56, 9.45], "Si88": [6.81, 3.87, 5.22], "Si89": [6.26, 8.34, 7.6], "Si90": [1.91, 5.74, 4.95], "Si91": [9.7, 7.76, 7.34], "Si92": [5.56, 1.5, 6.33], "Si93": [8.32, 10.19, 8.65], "Si94": [6.71, 3.36, 0.37], "Si95": [8.81, 0.06, 2.5], "Si96": [3.34, 4.7, 8.97], "Si97": [7.46, 9.94, 11.36], "Si98": [8.1, 5.7, 3.0], "Si99": [3.16, 2.06, 9.98], "Si100": [0.45, 6.52, 2.19], "Si101": [6.74, 6.39, 0.4], "Si102": [1.89, 6.0, 10.43], "Si103": [9.05, 1.78, 6.37], "Si104": [2.88, 2.01, 1.82], "Si105": [3.81, 3.69, 6.05], "Si106": [0.2, 1.76, 3.68], "Si107": [4.66, 10.0, 5.84], "Si108": [2.61, 1.06, 7.12], "Si109": [0.65, 9.73, 8.48], "Si110": [2.79, 7.73, 1.17], "Si111": [5.81, 0.81, 1.54], "Zr112": [4.08, 7.78, 5.33]}}, "gap_in_hse06_ev": 4.44, "gap_in_r2scan_ev": 3.48, "levels": [{"charges": "+1/0", "above_valence_edge_in_hse06_ev": 0.27, "below_conduction_edge_in_hse06_ev": 4.16, "above_valence_edge_in_r2scan_ev": -0.19, "notes_on_hse06": ["Here a carrier lies mainly on the film's atoms beyond the defect's first neighbours at charge +1, in a trap that the film has anyway or that the defect made."]}, {"charges": "0/−1", "above_valence_edge_in_hse06_ev": 3.36, "below_conduction_edge_in_hse06_ev": 1.08, "above_valence_edge_in_r2scan_ev": 2.62}], "vertical_levels": [{"from_charge": "0", "to_charge": "−1", "above_valence_edge_in_hse06_ev": 4.22, "below_conduction_edge_in_hse06_ev": 0.22}, {"from_charge": "−1", "to_charge": "0", "above_valence_edge_in_hse06_ev": 2.47, "below_conduction_edge_in_hse06_ev": 1.96}], "states_in_hse06": [{"charge": "+1", "unpaired_electrons": 1, "carriers": "some trapped elsewhere in the film", "lowest_of_the_charges_tried_at_fermi_levels": "below 0.27 eV", "formation_energy_in_r2scan_ev": 0.68, "correction_included_in_hse06_ev": 0.39, "bonds_of_the_added_Zr": "N at 1.99, N at 2.02, N at 2.04, N at 2.04 Å", "atoms_with_most_spin": [{"atom": "N8", "spin": 0.46, "from_the_added_atom_angstrom": 5.9, "bonds": "Si at 1.72, Si at 1.76, Si at 1.76 Å"}, {"atom": "N14", "spin": 0.38, "from_the_added_atom_angstrom": 4.2, "bonds": "Si at 1.73, Si at 1.75, Si at 1.75 Å"}], "other_minima": [{"uncorrected_energy_over_this_in_hse06_ev": 0.3, "unpaired_electrons": 1}], "unpaired_electrons_tried_in_either_method": [1], "starts": {"HSE06": 4, "r²SCAN": 14}, "largest_force_ev_per_angstrom": 0.02, "relaxed_positions_of_atoms_that_moved_over_0.15_angstrom": {"N23": [0.48, 4.89, 5.82], "N38": [5.72, 7.15, 4.13], "N41": [7.03, 6.6, 1.97], "N44": [0.37, 6.85, 7.86], "N58": [2.27, 6.92, 6.04], "Si71": [1.97, 7.27, 7.69], "Si84": [5.54, 7.32, 2.49], "Si90": [1.71, 5.69, 5.03], "Zr112": [4.05, 7.47, 5.24]}}, {"charge": "0", "unpaired_electrons": 0, "lowest_of_the_charges_tried_at_fermi_levels": "above 0.27 eV and below 3.36 eV", "formation_energy_in_r2scan_ev": 0.49, "bonds_of_the_added_Zr": "N at 1.99, N at 2.02, N at 2.05, N at 2.06 Å", "unpaired_electrons_tried_in_either_method": [0], "starts": {"HSE06": 1, "r²SCAN": 7}, "largest_force_ev_per_angstrom": 0.027, "relaxed_positions_of_atoms_that_moved_over_0.15_angstrom": {"N23": [0.47, 4.91, 5.81], "N26": [8.74, 6.2, 7.41], "N38": [5.73, 7.17, 4.14], "N41": [7.02, 6.59, 1.98], "N44": [0.29, 6.91, 7.81], "N58": [2.22, 6.97, 6.0], "Si71": [1.91, 7.25, 7.68], "Si84": [5.52, 7.3, 2.5], "Si90": [1.7, 5.71, 5.02], "Zr112": [4.05, 7.44, 5.28]}}, {"charge": "−1", "unpaired_electrons": 1, "carriers": "on or beside the defect", "lowest_of_the_charges_tried_at_fermi_levels": "above 3.36 eV", "formation_energy_in_r2scan_ev": 3.11, "correction_included_in_hse06_ev": 0.03, "bonds_of_the_added_Zr": "N at 2.06, N at 2.08, N at 2.12, N at 2.41, N at 2.63, N at 2.69 Å", "atoms_with_most_spin": [{"atom": "Zr112", "spin": 0.62}], "unpaired_electrons_tried_in_either_method": [1], "starts": {"HSE06": 1, "r²SCAN": 10}, "largest_force_ev_per_angstrom": 0.023, "relaxed_positions_of_atoms_that_moved_over_0.15_angstrom": {"N23": [0.52, 4.93, 5.81], "N26": [8.74, 6.17, 7.41], "N29": [8.54, 6.61, 4.39], "N38": [5.86, 7.33, 4.17], "N41": [7.01, 6.57, 2.01], "N43": [7.48, 8.25, 6.31], "N44": [0.28, 6.95, 7.77], "N45": [6.33, 5.44, 5.87], "N58": [2.26, 7.01, 5.99], "N59": [3.79, 9.18, 4.53], "Si71": [1.91, 7.27, 7.65], "Si77": [7.1, 6.91, 5.24], "Si84": [5.53, 7.34, 2.56], "Si90": [1.73, 5.77, 5.0], "Si107": [4.6, 9.81, 5.82], "Zr112": [4.26, 7.0, 5.46]}}]}